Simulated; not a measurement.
{"formula": "Sr2OsO5(OH)", "space_group": "P1", "property": "band gap", "method": {"name": "HSE06, without phonons or spin–orbit coupling", "program": "dft", "known_error": "In our one test on a magnet of a 4d or 5d metal HSE06's gap was about 2 eV wider than the measured one, and in 44 magnetic insulators of 3d metals it missed by 0.7 eV on average."}, "notes": ["Whether the gap is direct is judged in the zone of the magnetic cell, which is twice as large as the crystal's primitive cell and folds its bands.", "Spin–orbit coupling, which is left out, may change this gap.", "An atomic sphere holds only a third to three quarters of a 4d or 5d ion's spin.", "The remaining notes are on the crystal's structure and ground state.", "The magnetic orders were compared without spin–orbit coupling, which is strong on Os, and can change which is lowest.", "r²SCAN can choose the wrong magnetic order, or give one to a crystal that really has none."], "caution": "Some of these results are doubtful; see the notes after them.", "structure": {"cell": {"a": 5.177, "b": 5.652, "c": 5.976, "alpha": 95.21, "beta": 116.13, "gamma": 115.63}, "sites": [["Sr", "1a", 0, 0, 0], ["Sr", "1a", 0.0096, 0.5623, 0.4792], ["Os", "1a", 0.5145, 0.2772, 0.7435], ["O", "1a", 0.0338, 0.5642, 0.0799], ["O", "1a", 0.0856, 0.0508, 0.4569], ["O", "1a", 0.451, 0.9866, 0.8947], ["O", "1a", 0.4656, 0.4467, 0.981], ["O", "1a", 0.5736, 0.5652, 0.5981], ["O", "1a", 0.7354, 0.181, 0.6321], ["H", "1a", 0.2128, 0.579, 0.0555]], "relaxed_in": "r²SCAN", "starting_structure": "a calculated one from the Alexandria database"}, "values": {"band_gap_eV": 1.65, "gap_type": "indirect, but nearly direct", "least_direct_gap_eV": 1.66, "band_gap_with_spin_orbit_eV": null, "sizes_of_the_largest_moments_within_atomic_spheres_μB": {"Os": 0.38, "O": 0.12}}, "ground_state": {"method": "r²SCAN", "program": "dft", "energy_above_hull_meV_per_atom": 0, "band_gap_eV": 0.41, "band_gap_with_spin_orbit_eV": 0.42, "magnetic_order": "antiferromagnetic"}, "notes_on_the_results": {"notes": ["HSE06 can hold up moments and open a false gap in a compound of a 4d or 5d metal that is really a metal, as many ruthenates and molybdates are.", "HSE06 with spin–orbit coupling isn't set up here for magnets. The change that the coupling makes in r²SCAN would leave a gap of 1.66 eV, but what it does to this partly filled shell there needn't hold in HSE06."]}, "run_times": {"this_property": ["HSE06 single point with band energies (20 atoms, 30 k-points, bands at 6 k-points, spin-polarised): 44 s on 16 vCPUs (AMD EPYC)."]}}